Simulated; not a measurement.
{"formula": "BaY6Si3B6O24F2", "space_group": "P3m1", "property": "infrared spectrum", "method": {"name": "r²SCAN, from the harmonic vibrations at Γ and the Born charges", "program": "dft", "known_error": "In our tests of r²SCAN on 200 measured infrared and Raman lines of 41 crystals, half of the frequencies were within 1.6% and nine in ten within 7%, soft ones worst, but no intensity was compared with a measurement."}, "notes": ["By symmetry, the optical modes are 25A1 + 41E, seen in both Raman and infrared spectra; and 16A2, seen in neither.", "Only a few kinds of bond are examined in naming a mode's motion, so it may also stretch others.", "The lines are at their harmonic, transverse frequencies. Stability away from Γ wasn't calculated. Intensities are areas, averaged over directions and for a mole of the formula as it's written. A relative one has the largest as 100, and is null where symmetry forbids the line. Brackets give the direction of the field that is absorbed. Only the main shares of the kinetic energy are given.", "The remaining notes are on the crystal's structure and ground state.", "The gap in r²SCAN is typically 20 to 30% too narrow, by our tests."], "caution": "Some of these results are doubtful; see the notes after them.", "structure": {"cell": {"a": 10.644, "c": 4.687}, "sites": [["Ba", "1a", 0, 0, -0.0074], ["Y", "3d", 0.2151, 0.7849, 0.0511], ["Y", "3d", 0.7842, 0.2158, 0.0038], ["Si", "3d", 0.4927, 0.5073, 0.6022], ["B", "6e", 0.2505, 0.0002, 0.5223], ["O", "3d", 0.1105, 0.8895, 0.4007], ["O", "3d", 0.4262, 0.5738, 0.8221], ["O", "3d", 0.5694, 0.4306, 0.7713], ["O", "3d", 0.856, 0.144, 0.4076], ["O", "6e", 0.002, 0.263, 0.8243], ["O", "6e", 0.0261, 0.3922, 0.3806], ["F", "1b", "1/3", "2/3", 0.2585], ["F", "1c", "2/3", "1/3", 0.2064]], "relaxed_in": "r²SCAN", "starting_structure": "a calculated one from the Materials Project"}, "values": {"infrared_active_lines": 66, "strongest_line_cm-1": 1119, "its_intensity_km_per_mol": 6579, "total_intensity_km_per_mol": 34721, "highest_polar_longitudinal_frequency_cm-1": 1240, "lines": [{"frequency_cm-1": 84, "symmetry": "A1 (∥ c)", "relative_intensity": 1, "raman_active": true, "kinetic_energy": "Ba 83%"}, {"frequency_cm-1": 102, "symmetry": "E (⊥ c)", "relative_intensity": 3, "raman_active": true, "kinetic_energy": "Ba 79%"}, {"frequency_cm-1": 114, "symmetry": "A1 (∥ c)", "relative_intensity": 2, "raman_active": true, "kinetic_energy": "Y 50%, O 35%"}, {"frequency_cm-1": 117, "symmetry": "E (⊥ c)", "relative_intensity": 0, "raman_active": true, "kinetic_energy": "Y 43%, O 41%"}, {"frequency_cm-1": 126, "symmetry": "E (⊥ c)", "relative_intensity": 0, "raman_active": true, "kinetic_energy": "Y 76%, O 15%"}, {"frequency_cm-1": 135, "symmetry": "A2", "relative_intensity": null, "raman_active": false, "kinetic_energy": "Y 91%"}, {"frequency_cm-1": 147, "symmetry": "E (⊥ c)", "relative_intensity": 0, "raman_active": true, "kinetic_energy": "Y 82%"}, {"frequency_cm-1": 164, "symmetry": "A2", "relative_intensity": null, "raman_active": false, "kinetic_energy": "Y 54%, O 38%"}, {"frequency_cm-1": 164, "symmetry": "E (⊥ c)", "relative_intensity": 0, "raman_active": true, "kinetic_energy": "O 54%, Y 43%"}, {"frequency_cm-1": 170, "symmetry": "E (⊥ c)", "relative_intensity": 1, "raman_active": true, "kinetic_energy": "Y 47%, O 37%"}, {"frequency_cm-1": 180, "symmetry": "E (⊥ c)", "relative_intensity": 2, "raman_active": true, "kinetic_energy": "O 49%, Y 34%"}, {"frequency_cm-1": 188, "symmetry": "A1 (∥ c)", "relative_intensity": 5, "raman_active": true, "kinetic_energy": "O 48%, Y 45%"}, {"frequency_cm-1": 199, "symmetry": "A2", "relative_intensity": null, "raman_active": false, "kinetic_energy": "O 61%, Y 24%"}, {"frequency_cm-1": 201, "symmetry": "E (⊥ c)", "relative_intensity": 0, "raman_active": true, "kinetic_energy": "O 60%, Y 34%"}, {"frequency_cm-1": 205, "symmetry": "A1 (∥ c)", "relative_intensity": 0, "raman_active": true, "kinetic_energy": "Y 76%, O 21%"}, {"frequency_cm-1": 212, "symmetry": "E (⊥ c)", "relative_intensity": 19, "raman_active": true, "kinetic_energy": "O 43%, Y 37%"}, {"frequency_cm-1": 229, "symmetry": "A1 (∥ c)", "relative_intensity": 0, "raman_active": true, "kinetic_energy": "Y 55%, O 38%"}, {"frequency_cm-1": 239, "symmetry": "A1 (∥ c)", "relative_intensity": 0, "raman_active": true, "kinetic_energy": "O 54%, Y 25%"}, {"frequency_cm-1": 242, "symmetry": "E (⊥ c)", "relative_intensity": 15, "raman_active": true, "kinetic_energy": "F 35%, Y 34%, O 26%"}, {"frequency_cm-1": 251, "symmetry": "A2", "relative_intensity": null, "raman_active": false, "kinetic_energy": "O 82%", "motion": "bends B₆O₁₈ groups"}, {"frequency_cm-1": 255, "symmetry": "E (⊥ c)", "relative_intensity": 11, "raman_active": true, "kinetic_energy": "F 68%, O 17%"}, {"frequency_cm-1": 268, "symmetry": "A1 (∥ c)", "relative_intensity": 9, "raman_active": true, "kinetic_energy": "F 43%, O 27%, Y 24%"}, {"frequency_cm-1": 271, "symmetry": "E (⊥ c)", "relative_intensity": 0, "raman_active": true, "kinetic_energy": "Y 46%, O 26%, F 23%"}, {"frequency_cm-1": 278, "symmetry": "A1 (∥ c)", "relative_intensity": 4, "raman_active": true, "kinetic_energy": "F 62%, O 20%"}, {"frequency_cm-1": 280, "symmetry": "E (⊥ c)", "relative_intensity": 1, "raman_active": true, "kinetic_energy": "O 56%, F 20%"}, {"frequency_cm-1": 284, "symmetry": "E (⊥ c)", "relative_intensity": 3, "raman_active": true, "kinetic_energy": "O 64%, F 17%"}, {"frequency_cm-1": 299, "symmetry": "A2", "relative_intensity": null, "raman_active": false, "kinetic_energy": "O 52%, Si 26%"}, {"frequency_cm-1": 301, "symmetry": "A1 (∥ c)", "relative_intensity": 14, "raman_active": true, "kinetic_energy": "O 48%, F 25%, Y 20%"}, {"frequency_cm-1": 315, "symmetry": "A1 (∥ c)", "relative_intensity": 0, "raman_active": true, "kinetic_energy": "F 45%, O 31%"}, {"frequency_cm-1": 320, "symmetry": "E (⊥ c)", "relative_intensity": 5, "raman_active": true, "kinetic_energy": "O 86%", "motion": "bends B₆O₁₈ groups"}, {"frequency_cm-1": 328, "symmetry": "E (⊥ c)", "relative_intensity": 0, "raman_active": true, "kinetic_energy": "O 78%"}, {"frequency_cm-1": 340, "symmetry": "E (⊥ c)", "relative_intensity": 3, "raman_active": true, "kinetic_energy": "O 76%", "motion": "bends B₆O₁₈ groups"}, {"frequency_cm-1": 357, "symmetry": "A1 (∥ c)", "relative_intensity": 2, "raman_active": true, "kinetic_energy": "O 87%", "motion": "bends B₆O₁₈ groups"}, {"frequency_cm-1": 371, "symmetry": "A1 (∥ c)", "relative_intensity": 0, "raman_active": true, "kinetic_energy": "O 71%", "motion": "bends B₆O₁₈ groups"}, {"frequency_cm-1": 380, "symmetry": "E (⊥ c)", "relative_intensity": 0, "raman_active": true, "kinetic_energy": "O 90%", "motion": "bends B₆O₁₈ groups"}, {"frequency_cm-1": 393, "symmetry": "A1 (∥ c)", "relative_intensity": 0, "raman_active": true, "kinetic_energy": "O 85%", "motion": "bends B₆O₁₈ groups"}, {"frequency_cm-1": 397, "symmetry": "A2", "relative_intensity": null, "raman_active": false, "kinetic_energy": "O 90%", "motion": "bends B₆O₁₈ groups"}, {"frequency_cm-1": 403, "symmetry": "E (⊥ c)", "relative_intensity": 5, "raman_active": true, "kinetic_energy": "O 85%"}, {"frequency_cm-1": 423, "symmetry": "E (⊥ c)", "relative_intensity": 0, "raman_active": true, "kinetic_energy": "O 69%, Si 17%"}, {"frequency_cm-1": 424, "symmetry": "A2", "relative_intensity": null, "raman_active": false, "kinetic_energy": "O 92%"}, {"frequency_cm-1": 435, "symmetry": "A1 (∥ c)", "relative_intensity": 2, "raman_active": true, "kinetic_energy": "O 77%, Si 21%"}, {"frequency_cm-1": 435, "symmetry": "E (⊥ c)", "relative_intensity": 10, "raman_active": true, "kinetic_energy": "O 85%", "motion": "bends B₆O₁₈ groups"}, {"frequency_cm-1": 453, "symmetry": "A2", "relative_intensity": null, "raman_active": false, "kinetic_energy": "O 85%"}, {"frequency_cm-1": 463, "symmetry": "E (⊥ c)", "relative_intensity": 0, "raman_active": true, "kinetic_energy": "O 83%"}, {"frequency_cm-1": 467, "symmetry": "A1 (∥ c)", "relative_intensity": 0, "raman_active": true, "kinetic_energy": "O 86%", "motion": "bends B₆O₁₈ groups"}, {"frequency_cm-1": 485, "symmetry": "A2", "relative_intensity": null, "raman_active": false, "kinetic_energy": "O 85%", "motion": "bends B₆O₁₈ groups"}, {"frequency_cm-1": 488, "symmetry": "E (⊥ c)", "relative_intensity": 0, "raman_active": true, "kinetic_energy": "O 76%, Si 19%"}, {"frequency_cm-1": 515, "symmetry": "E (⊥ c)", "relative_intensity": 0, "raman_active": true, "kinetic_energy": "O 76%", "motion": "bends B₆O₁₈ groups"}, {"frequency_cm-1": 532, "symmetry": "A1 (∥ c)", "relative_intensity": 0, "raman_active": true, "kinetic_energy": "O 76%, Si 15%"}, {"frequency_cm-1": 533, "symmetry": "E (⊥ c)", "relative_intensity": 22, "raman_active": true, "kinetic_energy": "O 82%"}, {"frequency_cm-1": 578, "symmetry": "E (⊥ c)", "relative_intensity": 43, "raman_active": true, "kinetic_energy": "O 90%"}, {"frequency_cm-1": 608, "symmetry": "A2", "relative_intensity": null, "raman_active": false, "kinetic_energy": "O 74%, B 24%", "motion": "bends B₆O₁₈ groups"}, {"frequency_cm-1": 614, "symmetry": "A1 (∥ c)", "relative_intensity": 1, "raman_active": true, "kinetic_energy": "O 94%", "motion": "bends B₆O₁₈ groups"}, {"frequency_cm-1": 623, "symmetry": "E (⊥ c)", "relative_intensity": 3, "raman_active": true, "kinetic_energy": "O 88%", "motion": "bends B₆O₁₈ groups"}, {"frequency_cm-1": 632, "symmetry": "A2", "relative_intensity": null, "raman_active": false, "kinetic_energy": "O 73%, B 19%", "motion": "bends B₆O₁₈ groups"}, {"frequency_cm-1": 661, "symmetry": "A1 (∥ c)", "relative_intensity": 2, "raman_active": true, "kinetic_energy": "O 91%", "motion": "bends B₆O₁₈ groups"}, {"frequency_cm-1": 664, "symmetry": "E (⊥ c)", "relative_intensity": 1, "raman_active": true, "kinetic_energy": "O 83%", "motion": "bends B₆O₁₈ groups"}, {"frequency_cm-1": 704, "symmetry": "E (⊥ c)", "relative_intensity": 6, "raman_active": true, "kinetic_energy": "O 85%", "motion": "bends B₆O₁₈ groups"}, {"frequency_cm-1": 732, "symmetry": "A2", "relative_intensity": null, "raman_active": false, "kinetic_energy": "B 66%, O 29%", "motion": "stretches B–O"}, {"frequency_cm-1": 749, "symmetry": "E (⊥ c)", "relative_intensity": 31, "raman_active": true, "kinetic_energy": "O 70%, B 28%", "motion": "stretches B–O"}, {"frequency_cm-1": 777, "symmetry": "E (⊥ c)", "relative_intensity": 18, "raman_active": true, "kinetic_energy": "O 76%, B 22%", "motion": "stretches B–O"}, {"frequency_cm-1": 781, "symmetry": "A1 (∥ c)", "relative_intensity": 0, "raman_active": true, "kinetic_energy": "O 91%", "motion": "stretches B–O symmetrically"}, {"frequency_cm-1": 815, "symmetry": "E (⊥ c)", "relative_intensity": 85, "raman_active": true, "kinetic_energy": "O 58%, B 39%", "motion": "stretches B–O"}, {"frequency_cm-1": 826, "symmetry": "A2", "relative_intensity": null, "raman_active": false, "kinetic_energy": "O 75%, Si 24%", "motion": "stretches Si–O"}, {"frequency_cm-1": 849, "symmetry": "A1 (∥ c)", "relative_intensity": 2, "raman_active": true, "kinetic_energy": "O 81%, B 17%", "motion": "bends B₆O₁₈ groups"}, {"frequency_cm-1": 873, "symmetry": "E (⊥ c)", "relative_intensity": 2, "raman_active": true, "kinetic_energy": "O 61%, B 28%", "motion": "stretches B–O"}, {"frequency_cm-1": 874, "symmetry": "A2", "relative_intensity": null, "raman_active": false, "kinetic_energy": "B 51%, O 49%", "motion": "stretches B–O antisymmetrically"}, {"frequency_cm-1": 890, "symmetry": "E (⊥ c)", "relative_intensity": 0, "raman_active": true, "kinetic_energy": "O 66%, B 25%", "motion": "stretches Si–O"}, {"frequency_cm-1": 896, "symmetry": "E (⊥ c)", "relative_intensity": 9, "raman_active": true, "kinetic_energy": "O 46%, B 36%, Si 17%", "motion": "stretches Si–O"}, {"frequency_cm-1": 920, "symmetry": "A1 (∥ c)", "relative_intensity": 1, "raman_active": true, "kinetic_energy": "O 55%, B 26%, Si 18%", "motion": "stretches Si–O"}, {"frequency_cm-1": 941, "symmetry": "E (⊥ c)", "relative_intensity": 14, "raman_active": true, "kinetic_energy": "O 48%, Si 26%, B 25%", "motion": "stretches Si–O"}, {"frequency_cm-1": 967, "symmetry": "A1 (∥ c)", "relative_intensity": 26, "raman_active": true, "kinetic_energy": "O 48%, B 36%, Si 16%"}, {"frequency_cm-1": 977, "symmetry": "E (⊥ c)", "relative_intensity": 4, "raman_active": true, "kinetic_energy": "O 55%, Si 31%", "motion": "stretches Si–O"}, {"frequency_cm-1": 997, "symmetry": "A2", "relative_intensity": null, "raman_active": false, "kinetic_energy": "O 53%, B 43%", "motion": "stretches B–O"}, {"frequency_cm-1": 998, "symmetry": "A1 (∥ c)", "relative_intensity": 0, "raman_active": true, "kinetic_energy": "B 44%, O 36%, Si 20%", "motion": "stretches Si–O"}, {"frequency_cm-1": 1022, "symmetry": "E (⊥ c)", "relative_intensity": 36, "raman_active": true, "kinetic_energy": "O 46%, B 43%", "motion": "stretches B–O antisymmetrically"}, {"frequency_cm-1": 1039, "symmetry": "E (⊥ c)", "relative_intensity": 0, "raman_active": true, "kinetic_energy": "B 71%, O 28%", "motion": "stretches B–O"}, {"frequency_cm-1": 1044, "symmetry": "A2", "relative_intensity": null, "raman_active": false, "kinetic_energy": "O 52%, B 43%", "motion": "stretches B–O"}, {"frequency_cm-1": 1047, "symmetry": "A1 (∥ c)", "relative_intensity": 0, "raman_active": true, "kinetic_energy": "B 42%, O 36%, Si 21%", "motion": "stretches Si–O"}, {"frequency_cm-1": 1072, "symmetry": "E (⊥ c)", "relative_intensity": 0, "raman_active": true, "kinetic_energy": "B 50%, O 47%", "motion": "stretches B–O"}, {"frequency_cm-1": 1095, "symmetry": "E (⊥ c)", "relative_intensity": 0, "raman_active": true, "kinetic_energy": "B 71%, O 28%", "motion": "stretches B–O"}, {"frequency_cm-1": 1119, "symmetry": "A1 (∥ c)", "relative_intensity": 100, "raman_active": true, "kinetic_energy": "B 74%, O 24%", "motion": "stretches B–O"}]}, "ground_state": {"method": "r²SCAN", "program": "dft", "energy_above_hull_meV_per_atom": 0, "magnetic_order": "none"}, "notes_on_the_results": {"notes": ["The second strongest line, at 815 cm⁻¹, is 85% as strong as the strongest, so a small error could make them change places.", "The Born charges, as means over directions and each element's atoms, are 2.78 for Ba, 3.74 for Y, 3.32 for Si, 2.44 for B, −1.97 for O and −1.32 for F. A line's dipole needn't follow from the mean Born charges, since their principal values run from −2.63 to −1.15 for O and from −1.51 to −0.96 for F."]}, "run_times": {"this_property": ["r²SCAN DFPT Γ-point phonons, permittivity and Born charges with their ground state (42 atoms, 36 k-points, further k-points of its own for the field's response): 2.6 min on 16 vCPUs (AMD EPYC)."]}}